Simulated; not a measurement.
{"subject": "A step of wet etching: the Si–Si bond of SiH₂(SiH₃)–SiH₃, attacked in water by H₂O₂ with HCl, as an oxidant, with 3 further water molecules", "context": "The cluster is a free molecule that stands for one site of silicon, with no lattice to hold it. The etchant is met in the SC-2 clean. Clusters and etchants are crossed systematically, so this needn't be a workable etch, and one step's rate isn't a film's etch rate.", "cluster_smiles": "[SiH3][SiH2:1][SiH3:2]", "etchant_smiles": "[OH:3][OH:4].Cl", "numbered_atoms": "1 is the centre, 2 leaves it, and 3 or an atom like it attacks, and parts from 4. Protons on N, O, S and halogens are free to move, so the names are of the starting forms.", "total_charge": 0, "method": {"search": "A learned potential (OrbMol-v2), with a correction for the solvent that we fitted to DFT, searched at random for the complexes, intermediates and saddles, with protons passing directly or by way of the other molecules. It kept only paths on which the named etchant breaks the named bond, though a water may bind the centre too, and which leave the cluster's other bonds whole. So an attack by another of the molecules, on another bond or on a capping group may be faster. Most of that search ran on a quicker network that we taught to copy the potential, which then refined the lowest. A further search sought only a 1,2-shift, in which the oxidant's O binds one end of the bond, and the other end moves on to it as the oxidant splits. All structures are closed shells, so no path by way of radicals, or of the solid's own electrons and holes, was searched.", "structures_and_vibrations": "B3LYP-D4 in PySCF, in a C-PCM continuum of water with SMD's radii (but at least 2 Å for metals), then converged the lowest candidates, followed each saddle downhill to both its ends by relaxations in short steps, and gave the vibrations, by differences of its forces. Its basis is def2-SVP on H to F, and def2-TZVP on heavier atoms without the main groups' f functions, with diffuse functions on N, chalcogens and halogens. Every structure, vibration and energy here is from DFT or beyond. ", "energies": "Final energies are single points by PySCF, in the def2-TZVPD basis with density fitting, in SMD's continuum of water at 25 °C, with SMD18's radii for Br and I and at least 2 Å for each metal. Elements past Kr have def2's scalar-relativistic core potentials, and there is no other relativity, no spin–orbit coupling and no counterpoise correction. The second continuum is C-PCM, with 1.2 times the van der Waals radii (1.32 Å for H, and at least 2.4 Å for metals) and no surface tensions. The values in a vacuum are on the same structures. There most ions with two or more negative charges don't bind their last electrons, which only the basis holds in. CCSD(T) is a composite estimate of its basis limit in a vacuum, with ωB97M-V's solvation energy added: Hartree–Fock in quadruple zeta, MP2's correlation extrapolated from triple and quadruple zeta (both by PySCF), and Psi4's DLPNO-CCSD(T) less its local MP2 in triple zeta, with its normal cut-offs, but for a tight one on pairs and looser ones on triples. The bases are jun-cc-pV(n+d)Z for H, B to F and Al to Cl, cc-pwCVnZ for the d block, and aug-cc-pwCVnZ less its highest diffuse shell for the heavier p block, with core potentials from Cu on. The d block's outer cores and the heavier p block's d shells are correlated, and other cores are frozen. On 14 small reactions of ours, the local approximation was 0.014 eV (0.6% of their mean size) from canonical CCSD(T) on average, and at most 0.04 eV (3%), and bound every complex a little too weakly.", "charges_and_bond_orders": "Charges, Wiberg's bond orders (both in intrinsic atomic orbitals) and frontier levels are ωB97M-V's in SMD. Atoms are numbered by their lines in that point's own structure, and angles are in degrees.", "free_energies": "A free energy adds to each method's energy the zero-point and thermal terms of a rigid rotor and harmonic oscillator, with Grimme's free-rotor entropy for soft modes, at 1 mol/L. Each state is the lowest arrangement that was found for it, with no symmetry number or entropy of conformers, so values are for one bond. Changes of conformer and of hydrogen bonds, the moves of protons away from an intermediate's centre or within the reactants' and products' complexes, and a metal's uptake of water are all taken to be fast.", "barriers_and_rates": "The barrier is the largest rise in free energy along the path, from the separate reactants, their complex, or any intermediate that is reached before that rise's top. B3LYP-D4, with estimated thermal terms, judges which minima off the path are so reached. But where such a minimum seemed deep enough to raise the barrier, and its way in lay within about 30 kJ/mol of that top, ωB97M-V at 25 °C settles it for all methods. Every method's barrier is along the path that is lowest by ωB97M-V, which needn't be its own lowest. Rates are Eyring's, with no tunnelling or recrossing. The continuum is that of pure water at 25 °C at every temperature, which is a rough stand-in for a hot or concentrated bath, and its own entropy is counted in the energy. Bringing molecules together costs a gas's entropy here, so a barrier from the separate reactants probably grows too fast with temperature, by roughly 15 kJ/mol in 100 K, and these rates give no reliable activation energy."}, "known_errors": "These calculations missed their check against measurements, in every method. On 31 measured rates of molecules in water, ωB97M-V's barriers are 13 kJ/mol (17%) off on average, which is over a hundredfold in rate. It orders 49 of 53 clearly different pairs of molecules' rates rightly, but its differences are about as far off as the measured ones are large. Against 19 etch rates of Si, Ge and their compounds, each taken as one site's barrier, it's 27 kJ/mol (30%) off, and orders only 16 of 21 clear pairs rightly, so it doesn't predict selectivities. Its 22 activation energies are 30 kJ/mol (51%) too low on average. No molecule tested an oxidation, fluoride's attack on Si, or any bond of Si or Ge but Si–O, and nothing tested HfO₂, ZrO₂, a low-k film or any III–V compound but AlN. For Si–Si and Si–H bonds, ωB97M-V's barriers are 4 kJ/mol (5%) off on average against five etch rates of silicon, in baths with no oxidant. In our oxidations by peroxides, ωB97M-V is on average 14 kJ/mol (about 12% of the barrier) above CCSD(T) at 100 highest saddles whose O–O is over 1.7 Å, by up to 49, but on average level with it at 292 shorter ones. So a barrier with a long O–O is probably too high, and its choice between two mechanisms with unlike O–O lengths is unreliable. The products' complex is the lowest oxidised form that was found, which may lie further steps beyond the last saddle. In our own tests, three new searches in place of the one, with an earlier and less thorough way of following them up, moved 102 barriers by 4 kJ/mol (6%) on average, 13 of them by over 10, and by at most 26. Converging and vibrating the structures again in a triple-zeta basis on every atom moved 21 smaller cases' barriers by 1.2 kJ/mol (1.4%) on average, and by at most 4. The forces leave out the grid's response. Adding it, on a finer grid, moved 34 structures' free energies by 0.3 kJ/mol on average (0.4% of a typical barrier), and by at most 3.", "separate_reactants": {"about": "The zero of every level is the cluster alone at 1 mol/L, and the etchant together with its waters at 1 mol/L, each in the continuum. That leaves out the coming together of Cl⁻, H₃O⁺ and H₂O₂ from a dilute bath, whose free energy is +42 kJ/mol by ωB97M-V at 1 mol/L, from three waters round each.", "cluster": {"centre": "Si2", "centre's_charge": 0.2, "centre's_neighbours": [{"atoms": "Si2–Si3", "group": "SiH₃, which leaves", "length_ang": 2.348, "bond_order": 1.01, "charge": 0.4}, {"atoms": "Si2–Si1", "group": "SiH₃", "length_ang": 2.347, "bond_order": 1.01, "charge": 0.4, "angle_from_the_leaving_atom": 111}, {"atoms": "Si2–H7", "group": "H", "length_ang": 1.489, "bond_order": 0.96, "charge": -0.11, "angle_from_the_leaving_atom": 110}, {"atoms": "Si2–H8", "group": "H", "length_ang": 1.489, "bond_order": 0.96, "charge": -0.11, "angle_from_the_leaving_atom": 110}], "highest_filled_eV": -9.796, "lowest_empty_eV": 1.121}, "etchant_with_its_waters": {"molecules": "H₂O₂ + Cl⁻ + H₃O⁺ + 2 H₂O", "highest_filled_eV": -9.955}}, "mechanism": "oxidation in one step", "lowest_path_found": [{"point": "the reactants' complex", "molecules": "Si₃H₈ + H₂O₂ + Cl⁻ + H₃O⁺ + 2 H₂O", "free_energy_at_25_C_kJ_per_mol": {"ωB97M-V": 27.4, "PBE0-D3(BJ)": 29.4, "r²SCAN-D4": 29.6, "LC-ωPBE-D3(BJ)": 27.9, "CCSD(T)": 30.4, "ωB97M-V in C-PCM": 33.0}, "energy_without_thermal_terms_by_ωB97M-V_kJ_per_mol": -22.2, "centre": "Si2", "centre's_charge": 0.2, "centre's_neighbours": [{"atoms": "Si2–Si3", "group": "SiH₃, which leaves", "length_ang": 2.346, "bond_order": 1.01, "charge": 0.4}, {"atoms": "Si2–Si1", "group": "SiH₃", "length_ang": 2.352, "bond_order": 1.0, "charge": 0.4, "angle_from_the_leaving_atom": 111}, {"atoms": "Si2–H13", "group": "H", "length_ang": 1.485, "bond_order": 0.96, "charge": -0.12, "angle_from_the_leaving_atom": 111}, {"atoms": "Si2–H14", "group": "H", "length_ang": 1.492, "bond_order": 0.95, "charge": -0.12, "angle_from_the_leaving_atom": 108}]}, {"point": "saddle 1", "what": "Between the two ends of its descents, Si2–O4 forms, Si3–O4 forms, Si2–Si3 breaks, O4–O5 breaks, H19 moves from O9 to O5 and H23 moves from O4 to O8.", "unstable_mode_per_cm": "457i", "that_mode_mostly_changes": ["O4–O5", "Si2–O4", "Si3–O4"], "free_energy_at_25_C_kJ_per_mol": {"ωB97M-V": 133.3, "PBE0-D3(BJ)": 125.3, "r²SCAN-D4": 100.6, "LC-ωPBE-D3(BJ)": 150.2, "CCSD(T)": 134.6, "ωB97M-V in C-PCM": 139.4}, "energy_without_thermal_terms_by_ωB97M-V_kJ_per_mol": 83.3, "centre": "Si2", "centre's_charge": 0.17, "centre's_neighbours": [{"atoms": "Si2–Si3", "group": "SiH₃(O), which leaves", "length_ang": 2.413, "bond_order": 0.82, "charge": 0.57}, {"atoms": "Si2–Si1", "group": "SiH₃", "length_ang": 2.347, "bond_order": 1.0, "charge": 0.4, "angle_from_the_leaving_atom": 104}, {"atoms": "Si2–O4", "group": "O(O)(Si)", "length_ang": 2.669, "bond_order": 0.12, "charge": -0.51, "hydrogen_bonds_accepted": 1, "angle_from_the_leaving_atom": 44}, {"atoms": "Si2–H13", "group": "H", "length_ang": 1.492, "bond_order": 0.95, "charge": -0.13, "angle_from_the_leaving_atom": 105}, {"atoms": "Si2–H14", "group": "H", "length_ang": 1.489, "bond_order": 0.94, "charge": -0.13, "angle_from_the_leaving_atom": 123}], "other_changing_bonds": [{"atoms": "Si3–O4", "length_ang": 1.919, "bond_order": 0.35}, {"atoms": "O4–O5", "length_ang": 1.583, "bond_order": 0.82}, {"atoms": "O4–H23", "length_ang": 1.539, "bond_order": 0.18}, {"atoms": "O5–H19", "length_ang": 1.07, "bond_order": 0.57}, {"atoms": "O8–H23", "length_ang": 1.036, "bond_order": 0.64}, {"atoms": "O9–H19", "length_ang": 1.417, "bond_order": 0.26}]}, {"point": "the products' complex", "molecules": "Si₃H₈O + Cl⁻ + H₃O⁺ + 3 H₂O", "free_energy_at_25_C_kJ_per_mol": {"ωB97M-V": -472.1, "PBE0-D3(BJ)": -443.6, "r²SCAN-D4": -455.7, "LC-ωPBE-D3(BJ)": -461.9, "CCSD(T)": -477.7, "ωB97M-V in C-PCM": -474.3}, "energy_without_thermal_terms_by_ωB97M-V_kJ_per_mol": -529.9, "centre": "Si2", "centre's_charge": 0.83, "centre's_neighbours": [{"atoms": "Si2–Si3", "group": "SiH₃(O), which leaves", "length_ang": 3.086, "bond_order": 0, "charge": 1.01}, {"atoms": "Si2–Si1", "group": "SiH₃", "length_ang": 2.355, "bond_order": 0.97, "charge": 0.36}, {"atoms": "Si2–O4", "group": "O(Si)", "length_ang": 1.671, "bond_order": 0.7, "charge": -1.0, "hydrogen_bonds_accepted": 1}, {"atoms": "Si2–H13", "group": "H", "length_ang": 1.485, "bond_order": 0.92, "charge": -0.16}, {"atoms": "Si2–H14", "group": "H", "length_ang": 1.489, "bond_order": 0.9, "charge": -0.17}]}], "barrier": {"at_25_C_kJ_per_mol": {"ωB97M-V": 133.3, "PBE0-D3(BJ)": 125.3, "r²SCAN-D4": 100.6, "LC-ωPBE-D3(BJ)": 150.2, "CCSD(T)": 134.6, "ωB97M-V in C-PCM": 139.4}, "range_over_the_methods_kJ_per_mol": 49.6, "that_range_as_percent_of_ωB97M-V's_barrier": 37, "by_ωB97M-V_it_runs": "from the separate reactants to saddle 1", "its_parts_by_ωB97M-V_kJ_per_mol": {"energy_in_a_vacuum": 131.9, "the_continuum": -48.5, "zero_point_energy": -0.3, "thermal_enthalpy": -0.1, "minus_T_times_entropy": 50.3}, "the_same_rise_by_the_structures'_B3LYP-D4_kJ_per_mol": 126.0}, "rates": [{"celsius": 25, "barrier_by_ωB97M-V_kJ_per_mol": 133.3, "log10_of_the_rate_per_second_with_1_mol_per_L_of_etchant_with_its_parts_together": {"ωB97M-V": -10.6, "PBE0-D3(BJ)": -9.2, "r²SCAN-D4": -4.8, "LC-ωPBE-D3(BJ)": -13.5, "CCSD(T)": -10.8, "ωB97M-V in C-PCM": -11.6}}, {"celsius": 80, "barrier_by_ωB97M-V_kJ_per_mol": 143.1, "log10_of_the_rate_per_second_with_1_mol_per_L_of_etchant_with_its_parts_together": {"ωB97M-V": -8.3, "PBE0-D3(BJ)": -7.1, "r²SCAN-D4": -3.5, "LC-ωPBE-D3(BJ)": -10.8, "CCSD(T)": -8.5, "ωB97M-V in C-PCM": -9.2}}], "rival_saddles": [{"between_the_same_states_as": "saddle 1", "point": "saddle 2", "what": "Between the two ends of its descents, Si2–O4 forms, Si3–O4 forms, Si2–Si3 breaks, O4–O5 breaks and H20 moves from O4 to O7.", "unstable_mode_per_cm": "617i", "that_mode_mostly_changes": ["O4–O5", "Si3–O4", "Si2–O4"], "free_energy_at_25_C_kJ_per_mol": {"ωB97M-V": 143.0, "PBE0-D3(BJ)": 126.0, "r²SCAN-D4": 90.3, "LC-ωPBE-D3(BJ)": 165.1, "CCSD(T)": 136.1, "ωB97M-V in C-PCM": 142.6}, "energy_without_thermal_terms_by_ωB97M-V_kJ_per_mol": 93.6, "centre": "Si2", "centre's_charge": 0.24, "centre's_neighbours": [{"atoms": "Si2–Si3", "group": "SiH₃(O), which leaves", "length_ang": 2.447, "bond_order": 0.77, "charge": 0.54}, {"atoms": "Si2–Si1", "group": "SiH₃", "length_ang": 2.35, "bond_order": 0.99, "charge": 0.4, "angle_from_the_leaving_atom": 103}, {"atoms": "Si2–O4", "group": "OH(O)(Si)", "length_ang": 2.641, "bond_order": 0.15, "charge": -0.4, "hydrogen_bonds_accepted": 0, "angle_from_the_leaving_atom": 48}, {"atoms": "Si2–H13", "group": "H", "length_ang": 1.489, "bond_order": 0.95, "charge": -0.1, "angle_from_the_leaving_atom": 98}, {"atoms": "Si2–H14", "group": "H", "length_ang": 1.481, "bond_order": 0.95, "charge": -0.11, "angle_from_the_leaving_atom": 125}], "other_changing_bonds": [{"atoms": "Si3–O4", "length_ang": 2.092, "bond_order": 0.28}, {"atoms": "O4–O5", "length_ang": 1.67, "bond_order": 0.73}, {"atoms": "O4–H20", "length_ang": 1.048, "bond_order": 0.63}, {"atoms": "O7–H20", "length_ang": 1.512, "bond_order": 0.2}]}], "net_reaction": {"about": "That bond's reaction with the neutral reagent, between separate molecules in the continuum with no explicit water, each at 1 mol/L but for water, which is pure. The path's own products may differ from these, as by taking up water. Against eight measured equilibria, ωB97M-V's net reactions are 28 kJ/mol (109%) too favourable for the four in which HF replaces a borate's OH, and 6 (47%) off on average for the rest.", "smiles": "OO + [SiH3][SiH2][SiH3] >> O + [SiH3]O[SiH2][SiH3]", "free_energy_at_25_C_kJ_per_mol": {"ωB97M-V": -490.0, "PBE0-D3(BJ)": -463.2, "r²SCAN-D4": -476.5, "LC-ωPBE-D3(BJ)": -479.0, "CCSD(T)": -498.5, "ωB97M-V in C-PCM": -492.0}, "energy_without_thermal_terms_by_ωB97M-V_kJ_per_mol": -505.6}, "other_saddles_or_held_points": {"about": "These are the structures' own B3LYP-D4 energies, with no thermal terms, above the reactants' complex. None is on the paths above.", "list": [{"between": ["the products' complex", "an adduct"], "is_a_saddle": true, "energy_kJ_per_mol": 120.1, "changing_bonds_ang": ["Si–Si 2.42", "Si–O 1.83", "Si–O 2.61", "O–O 1.58", "O–H 1.49", "O–H 1.04"]}, {"between": ["the reactants' complex", "an adduct"], "is_a_saddle": true, "energy_kJ_per_mol": 125.5, "changing_bonds_ang": ["Si–O 2.43"]}]}, "starts_in_the_search": 15176, "doubts": ["Some of these results are doubtful; see the notes after them."], "series": ["Si–SiH₃, with H or SiH₃ on the centre, in which what changes is the number of SiH₃ groups on the centre", "Si(SiH₃)–SiH₃, with H or OH on the centre, in which what changes is the number of OH groups on the centre", "Si(SiH₃)–SiH₃, with H or F on the centre, in which what changes is the number of F groups on the centre", "MH₂ with two M′H₃ groups, one of which leaves, in which what changes is the elements M and M′", "SiH₂(SiH₃)–SiH₃ with each etchant"], "structures_ang": {"the separate cluster": ["Si 0.111 -1.782 0.814", "Si -0.860 0.305 0.353", "Si 0.521 1.559 -1.073", "H 0.327 -2.533 -0.451", "H 1.427 -1.596 1.481", "H -0.759 -2.597 1.703", "H -2.189 0.105 -0.289", "H -1.071 1.049 1.626", "H -0.070 2.893 -1.359", "H 0.709 0.839 -2.360", "H 1.854 1.757 -0.445"], "the reactants' complex": ["Si 1.037 0.263 3.219", "Si -0.140 1.696 1.771", "Si -2.452 1.320 1.897", "O 2.169 0.708 -1.640", "O 2.535 -0.280 -0.665", "Cl 0.056 -1.830 0.343", "O 0.488 -2.756 -2.632", "O -1.667 0.032 -1.481", "O 0.228 -0.269 -3.155", "H 1.381 1.013 4.460", "H 2.306 -0.216 2.614", "H 0.215 -0.906 3.618", "H 0.335 1.568 0.370", "H 0.114 3.106 2.190", "H -2.924 1.658 3.268", "H -2.788 -0.102 1.631", "H -3.196 2.173 0.931", "H 1.875 1.469 -1.102", "H 1.672 -0.712 -0.406", "H -1.273 -0.565 -0.797", "H 1.378 -3.117 -2.775", "H 0.401 -2.650 -1.653", "H 0.988 0.152 -2.647", "H -2.511 -0.380 -1.727", "H -0.607 -0.091 -2.568", "H 0.379 -1.287 -3.064"], "saddle 1": ["Si -1.851 -3.401 1.530", "Si -1.787 -1.721 -0.108", "Si -1.803 0.334 1.157", "O -0.036 0.224 0.417", "O 1.039 1.284 0.893", "Cl 2.947 -0.485 -2.694", "O 0.714 3.088 -1.029", "O 0.321 0.680 -2.076", "O 3.137 0.072 0.336", "H -0.529 -3.499 2.206", "H -2.874 -3.085 2.562", "H -2.174 -4.737 0.956", "H -3.075 -1.732 -0.862", "H -0.715 -2.068 -1.082", "H -1.248 0.366 2.539", "H -2.026 1.684 0.563", "H -3.265 0.024 1.523", "H 0.935 2.050 0.242", "H 1.958 0.790 0.655", "H 0.469 1.662 -1.957", "H 1.478 3.645 -1.252", "H -0.042 3.694 -0.949", "H 0.118 0.371 -1.108", "H 1.228 0.269 -2.337", "H 3.151 -0.113 -0.641", "H 3.931 0.602 0.515"], "the products' complex": ["Si -1.460 -0.196 -1.810", "Si -1.467 1.993 -0.941", "Si 0.249 2.926 1.448", "O -0.083 2.348 -0.074", "O 2.169 0.873 -0.889", "Cl -1.184 -0.364 1.730", "O 1.626 -0.897 0.890", "O 1.338 -3.213 -0.104", "O -1.266 -3.304 0.611", "H -1.575 -0.114 -3.295", "H -0.208 -0.922 -1.496", "H -2.627 -0.967 -1.316", "H -2.648 2.236 -0.075", "H -1.518 2.972 -2.060", "H 0.857 4.272 1.295", "H 1.222 2.030 2.107", "H -0.998 3.039 2.236", "H 1.566 -1.834 0.441", "H 2.995 1.356 -0.723", "H 1.449 1.521 -0.733", "H 1.884 -0.203 0.177", "H 0.684 -0.673 1.199", "H 1.396 -3.211 -1.073", "H 0.374 -3.349 0.105", "H -1.333 -2.404 1.010", "H -1.444 -3.916 1.341"], "saddle 2": ["Si -1.173 -1.952 3.120", "Si -1.391 -2.101 0.784", "Si 0.930 -2.229 0.018", "O -0.023 -0.622 -0.924", "O 0.539 0.363 -2.150", "Cl 0.267 3.986 -0.331", "O -0.422 1.183 0.847", "O -1.245 2.147 -2.345", "O 2.339 1.774 -1.066", "H -0.292 -3.036 3.623", "H -2.505 -2.066 3.772", "H -0.576 -0.640 3.477", "H -1.831 -3.459 0.359", "H -2.391 -1.121 0.303", "H 1.086 -3.440 0.911", "H 1.959 -1.299 0.535", "H 1.202 -2.755 -1.338", "H -0.235 1.057 -2.271", "H 1.323 0.897 -1.708", "H -0.177 0.125 -0.206", "H 0.149 1.059 1.622", "H -0.213 2.092 0.515", "H -0.847 2.852 -1.775", "H -1.295 2.530 -3.236", "H 1.813 2.581 -0.834", "H 3.011 2.074 -1.700"]}, "notes_on_the_results": {"doubts": ["By r²SCAN-D4, saddle 2 is lower than saddle 1, so its own lowest path would cross that one."]}, "run_times": ["search by a learned potential (OrbMol-v2) plus a model of solvation, 3 runs (26 atoms): 269 to 960 s each on 32 vCPUs (AMD EPYC).", "convergence of saddles, with the descents to their ends, by B3LYP-D4 in C-PCM water, in PySCF, 5 runs (26 atoms): 693 to 1,026 s each on 8 vCPUs (AMD EPYC, Intel Xeon).", "relaxation of the lowest candidates by B3LYP-D4 in C-PCM water, in PySCF, 4 runs (26 atoms): 117 to 372 s each on 8 vCPUs (AMD EPYC, Intel Xeon).", "vibrations by B3LYP-D4 in C-PCM water, in PySCF, 4 runs (26 atoms): 757 to 1,055 s each on 16 vCPUs (AMD EPYC, Intel Xeon).", "def2-TZVPD single points in PySCF, in four functionals in SMD water, and in ωB97M-V also in C-PCM and a vacuum, 14 runs (3 to 26 atoms): 18 to 898 s each on 4 vCPUs (AMD EPYC, Intel Xeon).", "search by a learned potential (OrbMol-v2) plus a model of solvation, 5 runs (11 to 15 atoms): 46 to 351 s each on 16 vCPUs (AMD EPYC, Intel Xeon).", "relaxation of the lowest candidates by B3LYP-D4 in C-PCM water, in PySCF, 6 runs (3 to 15 atoms): 17 to 277 s each on 4 vCPUs (AMD EPYC, Intel Xeon).", "vibrations by B3LYP-D4 in C-PCM water, in PySCF, 6 runs (3 to 15 atoms): 7 to 371 s each on 4 vCPUs (AMD EPYC, Intel Xeon).", "search by a learned potential (OrbMol-v2) plus a model of solvation, 2 runs (3 to 4 atoms): 10 to 60 s each on 4 vCPUs (AMD EPYC)."]}